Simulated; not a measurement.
{"formula": "Zn2InPN4", "space_group": "Pmn2_1", "property": "electronic permittivity and Born charges", "method": {"name": "HSE06 perturbation theory, with the ions held, on the structure from r²SCAN", "program": "dft", "known_error": "In our tests of HSE06 on 19 crystals without moments, the electronic permittivity was typically 2% from the measured one, and at worst 35% too low."}, "notes": ["Those differ slightly, which adds to the error of any difference between the runs, and can by itself fail a check.", "The indices and the reflectance, at normal incidence, hold well below the gap and above the vibrations, and the polarisability is by Clausius and Mossotti's relation. A single permittivity is a mean over directions, and the single index and the reflectance follow from the mean electronic permittivity. The principal indices are listed lowest first, and the birefringence is their spread.", "Tensors have x along a and y in the plane of a and b, and a Born tensor is that of the atom at its site's listed position, with a row for each direction of the field. An element's sites are numbered in the structure's order.", "The structure's stability wasn't tested in HSE06.", "The remaining notes are on the crystal's structure and ground state.", "The gap in r²SCAN is typically 20 to 30% too narrow, by our tests."], "caution": "Some of these results are doubtful; see the notes after them.", "values": {"electronic_permittivity": 5.08, "refractive_index": 2.25, "principal_refractive_indices": [2.211, 2.273, 2.279], "birefringence": 0.068, "reflectance_below_the_gap": 0.149, "electronic_polarisability_Å3_per_formula_unit": 12.7, "electronic_permittivity_tensor": [[5.19, 0, 0], [0, 4.89, 0], [0, 0, 5.17]], "born_charges_e": [{"site": "Zn", "mean": 2.04, "tensor": [[1.86, -0.01, -0.01], [0.05, 2.18, 0.04], [-0.01, -0.11, 2.08]]}, {"site": "In", "mean": 3.05, "tensor": [[3.24, 0, 0], [0, 2.69, -0.02], [0, -0.15, 3.21]]}, {"site": "P", "mean": 3.46, "tensor": [[3.73, 0, 0], [0, 3.13, -0.18], [0, 0.41, 3.53]]}, {"site": "N1", "mean": -2.65, "tensor": [[-2.25, 0, 0], [0, -3.2, -0.32], [0, -0.48, -2.5]]}, {"site": "N2", "mean": -2.65, "tensor": [[-2.24, 0, 0], [0, -2.07, 0.11], [0, -0.08, -3.65]]}, {"site": "N3", "mean": -2.64, "tensor": [[-3.1, -0.56, 0.45], [-0.37, -2.45, 0.2], [0.35, 0.13, -2.38]]}]}, "structure": {"cell": {"a": 6.389, "b": 5.513, "c": 5.226}, "sites": [["Zn", "4b", 0.2477, 0.1694, 0], ["In", "2a", 0, 0.3476, 0.4986], ["P", "2a", 0, 0.6806, 0.0015], ["N", "2a", 0, 0.3912, 0.9101], ["N", "2a", 0, 0.6958, 0.3169], ["N", "4b", 0.2095, 0.8222, 0.8866]], "relaxed_in": "r²SCAN", "starting_structure": "a calculated one from the Alexandria database"}, "ground_state": {"method": "r²SCAN", "program": "dft", "energy_above_hull_meV_per_atom": 0, "magnetic_order": "none"}, "notes_on_the_results": {"notes": ["The field's k-mesh was a little too coarse. So HSE06's response is corrected by two thirds of the change that r²SCAN shows from that mesh to a converged one, since HSE06's electronic permittivity changed by about that share in our tests. Uncorrected, the mean electronic permittivity is 5.05."]}, "run_times": {"this_property": ["HSE06 single point (16 atoms, 36 k-points): 19 s on 16 vCPUs (AMD EPYC).", "HSE06 DFPT permittivity and Born charges with their ground state (16 atoms, 36 k-points): 9.9 min on 16 vCPUs (AMD EPYC).", "r²SCAN DFPT permittivity and Born charges with their ground state (16 atoms, 36 k-points): 47 s on 16 vCPUs (AMD EPYC).", "r²SCAN DFPT permittivity and Born charges with their ground state (16 atoms, 96 k-points, further k-points of its own for the field's response): 20 s on 16 vCPUs (AMD EPYC).", "Together these used 3.0 vCPU-hours."]}}